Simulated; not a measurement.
{"formula": "Ba2OSe", "space_group": "Pmn2_1", "property": "point defect", "of": {"defect": "O on Se's site"}, "method": {"name": "DD-RSH-CAM supercell at one k-point, with the atoms held where r²SCAN+rVV10 left them after a search in PBEsol, and corrected for its size", "program": "VASP 6.6.1, with our DFT code for the band gap and the permittivities, and pydefect 0.10.1 for the correction"}, "notes": ["Charges from +2 to −2 were calculated, in a supercell of 48 atoms whose images lie 10.7 Å apart. There, at one mean-value k-point, away from Γ, VASP relaxed 19 defect structures with PBEsol, and then, with r²SCAN+rVV10, the best at each charge that the defect held. A relaxation stops, often at its first step in the second functional, once it is predicted to gain under 4 meV more in the first or 8 meV in the second, and that gain is counted. One that runs out of steps may have up to 50 meV left. The size correction (after Kumagai and Oba) uses a static permittivity of 13 to 22 by axis.", "An electron that might trap itself beside it wasn't sought. Only the nearest neighbours are listed, so longer bonds may be left out.", "In our tests on nine oxides of Zn, Cd or main-group metals, DD-RSH-CAM's gap was always wider than the measured one, by 0.7 eV on average. So this gap may be too wide, and levels may lie nearer one edge or both than is given.", "The remaining notes are on the crystal's structure and ground state.", "The gap in r²SCAN+rVV10 is typically 20 to 30% too narrow, by our tests."], "caution": "Some of these results are doubtful; see the notes after them.", "values": {"host_band_gap_eV": 3.63, "stable_charges": [1, 0], "transition_levels": [{"charges": "+1/0", "above_valence_band_eV": 0.68, "below_conduction_band_eV": 2.96}]}, "structure": {"cell": {"a": 4.107, "b": 8.483, "c": 6.553}, "sites": [["Ba", "2a", 0, 0.07, 0], ["Ba", "2a", 0, 0.6508, 0.0856], ["O", "2a", 0, 0.1251, 0.6207], ["Se", "2a", 0, 0.6479, 0.5933]], "relaxed_in": "r²SCAN+rVV10", "starting_structure": "a calculated one from the Open Quantum Materials Database"}, "ground_state": {"method": "r²SCAN+rVV10", "program": "our DFT code", "energy_above_hull_meV_per_atom": 104, "magnetic_order": "none"}, "notes_on_the_results": {"notes": ["VASP then ran DD-RSH-CAM on three of the defect's structures and on the perfect cell, with the atoms held. Those are the states that were stable in r²SCAN or might become so, and the hybrid hasn't tested any other charge. The valence-band top is the perfect cell's highest level, moved by r²SCAN's step from its k-point to the true top, and the gap of 3.6 eV is DD-RSH-CAM's by our DFT code. DD-RSH-CAM's share of exact exchange falls from 100% at short range to 22% at long range, which is the inverse of the crystal's electronic permittivity, and is half way between at 0.4 Å.", "As the Fermi level rises through the gap, the defect's charge goes from +1 to 0. (+1/0) lies 0.68 eV above the valence-band top and 2.96 eV below the conduction-band bottom. No negative state was found to be stable in the gap.", "Counting from the valence-band top, the study from r²SCAN+rVV10's energies, in HSE06's gap of 2.9 eV, has (+1/0) at 0.38 eV. That puts (+1/0) 2.52 eV below HSE06's conduction-band bottom. That study's energy at a charge of +1 isn't plain r²SCAN's, whose self-interaction tends to spread a carrier. The trapped hole's energy is taken from its orbital, as calculated in the same structure without that carrier.", "At a charge of 0, it has 4 Ba at 2.59 to 2.75 Å, where Se had 6 Ba at 3.21 to 3.33 Å (of which 2 Ba are now 3.70 to 3.89 Å away), and lies 0.4 Å off the site, and one Ba atom has moved 0.9 Å towards the defect's site. At a charge of +1, with one unpaired electron and 91% of the atoms' spin on two Se, it has 4 Ba at 2.56 to 2.76 Å, where Se had 6 Ba at 3.21 to 3.33 Å (of which 2 Ba are now 3.58 to 3.86 Å away), and lies 0.3 Å off the site, and one Ba atom has moved 0.9 Å towards the defect's site.", "At a charge of +2, DD-RSH-CAM leaves a force of 1.5 eV/Å, net of any in the perfect cell, on an atom of a localised state that misses being stable by 0.45 eV, so that state might gain up to some tenths of an eV by relaxing. With self-interaction taken out, the study in r²SCAN traps a hole 0.38 eV from the valence-band top, at a charge of +1. Methods can differ by half an eV or more on such a carrier, even on one structure.", "The remaining notes are on the crystal's structure and ground state.", "Another structure of this formula, one built by analogy with a form of Ba₂OTe, in space group P4/nmm, lies 75 meV per atom below the crystal."], "on_the_method": {"known_error": "This sort of defect wasn't checked systematically, but donors' levels deeper than 0.1 eV were 0.4 eV from measured ones on average, and anion vacancies' 0.2 eV."}}, "run_times": {"this_property": ["Our DFT code, r²SCAN DFPT permittivity and Born charges with their ground state (8 atoms, 72 k-points, further k-points of its own for the field's response): 21 s on 16 vCPUs (Intel Xeon).", "Our DFT code, RPA@r²SCAN dielectric matrix at one q-point with its ground state (8 atoms, 2 k-points, 952 empty bands, 150 eV screening cutoff): 12 s on 16 vCPUs (Intel Xeon).", "Our DFT code, DD-RSH-CAM single point (8 atoms, 54 k-points): 36 s on 16 vCPUs (Intel Xeon).", "Our DFT code, DD-RSH-CAM's screened stand-in single point with band energies (8 atoms, 54 k-points, bands at 4 k-points): 2.4 min on 16 vCPUs (Intel Xeon).", "Our DFT code, r²SCAN single point, 2 runs (8 atoms): 15 s (54 k-points) and 27 s (168 k-points) on 4 vCPUs (Intel Xeon).", "Our DFT code, r²SCAN single point with band energies, 3 runs (8 atoms): from 15 s (54 k-points, bands at 4 k-points) to 45 s (54 k-points, bands at 84 k-points) on 4 vCPUs (Intel Xeon), summing to 77 s.", "Our DFT code, HSE06 single point with band energies (8 atoms, 54 k-points, bands at 4 k-points): 80 s on 16 vCPUs (Intel Xeon).", "Our DFT code, r²SCAN DFPT Γ-point phonons, permittivity and Born charges with their ground state (8 atoms, 72 k-points, further k-points of its own for the field's response): 55 s on 16 vCPUs (Intel Xeon).", "pydefect, finite-size charge corrections, 26 runs: 2 to 4 s each on 4 vCPUs, summing to 67 s.", "Its runs, timed or not, include those on the perfect crystal, and the semilocal search for the defect's structures."]}}